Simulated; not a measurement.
{"formula": "NiTcO5", "space_group": "C2/c", "property": "effective masses", "method": {"name": "r²SCAN+U without spin–orbit coupling or phonons, as the bare bands' conductivity masses, averaged over each edge's carriers at 300 K", "program": "The DFT code and BoltzTraP2 26.3.1", "known_error": "We have no test on magnets, whose masses depend strongly on the functional and the U."}, "notes": ["A carrier's mass is the harmonic mean over directions.", "The distance to the next band is the least at one k-point, among the states within 0.1 eV of the edge.", "The moments are held in their order, which a real crystal may have lost at 300 K. Another order, even of nearly the same energy, can halve or double a heavy mass.", "Values are capped at 50 mₑ. A heavier mass is only rough, and the interpolation's noise can make it far too light.", "These masses can depend strongly on the U, and with the same U two codes differed by a quarter in one of our tests. Real carriers in such a crystal may hop as small polarons, which are left out.", "The remaining notes are on the crystal's structure and ground state.", "In our tests on oxides, the gap in r²SCAN with a U missed measured ones by 0.5 eV on average, and was about as often too wide as too narrow.", "r²SCAN+U can choose the wrong magnetic order, or give one to a crystal that really has none."], "caution": "Some of these results are doubtful; see the notes after them.", "structure": {"cell": {"a": 6.93, "b": 9.024, "c": 7.183, "beta": 111.94}, "sites": [["Ni", "4a", 0, 0, 0], ["Tc", "4e", 0, 0.3261, 0.25], ["O", "4e", 0, 0.9296, 0.25], ["O", "8f", 0.1032, 0.2133, 0.1204], ["O", "8f", 0.1929, 0.4342, 0.4168]], "relaxed_in": "r²SCAN+U (U = 2.4 eV on Ni)", "starting_structure": "a calculated one from the Alexandria database"}, "values": {"electron_mass_mₑ": 2.8, "electron_masses_by_direction_mₑ": {"at 4° from c": 0.98, "at 4° from the normal to the bc plane": 20, "along b": "over 50"}, "electron_density_of_states_mass_mₑ": 6.0, "effective_density_of_conduction_states_at_300_K_per_cm3": 3.7e+20, "distance_to_the_next_conduction_band_of_its_spin_eV": 0.51, "hole_mass_mₑ": 2.3, "hole_masses_by_direction_mₑ": {"along c": 0.8, "normal to the bc plane": 36, "along b": "over 50"}, "hole_density_of_states_mass_mₑ": 5.1, "effective_density_of_valence_states_at_300_K_per_cm3": 2.9e+20, "distance_to_the_next_valence_band_of_its_spin_eV": 0.13}, "ground_state": {"method": "r²SCAN+U", "program": "dft", "energy_above_hull_meV_per_atom": 175, "magnetic_order": "antiferromagnetic"}, "notes_on_the_results": {"notes": ["Electrons: 0.98 mₑ at 4° from c, 19.6 at 4° from the normal to the bc plane and 1000 along b, with a harmonic mean of 2.81. Their density-of-states mass, with all bands and valleys, is 6.03 mₑ. At the edge's own wavevector, the next band of its spin lies 0.75 eV higher. Among the states within 0.1 eV of the edge, that vertical distance falls to about 0.51 eV.", "Holes: 0.80 mₑ along c, 36.1 normal to the bc plane and 130 along b, with a harmonic mean of 2.32. Their density-of-states mass, with all bands and valleys, is 5.11 mₑ. At the edge's own wavevector, the next band of its spin lies 0.26 eV lower. Among the states within 0.1 eV of the edge, that vertical distance falls to about 0.13 eV.", "The gap of these bands, 0.87 eV, is well under HSE06's, 2.25, but HSE06 can overstate the gaps of such compounds, so either may be the nearer.", "The magnetic cell is twice as large as the crystal's primitive cell. That folds the bands, so the next band can be the same one, brought from another wavevector."]}, "run_times": {"this_property": ["r²SCAN+U single point with band energies, 5 runs (28 atoms, 96 k-points, spin-polarised): from 41 s (bands at 50 k-points) to 2.1 min (bands at 320 k-points) on 16 vCPUs (Intel Xeon), summing to 8.7 min.", "BoltzTraP2, band interpolation and Boltzmann transport (28 atoms, 8 bands, 558 irreducible k-points): 5 s on 4 vCPUs (Intel Xeon).", "Together these used 2.3 vCPU-hours."]}}